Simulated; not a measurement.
{"formula": "Ag6W3O8(TeO3)4", "space_group": "C2/c", "property": "point defect", "of": {"defect": "O vacancy", "site": ["O", "8f", 0.2091, 0.0567, 0.336]}, "method": {"name": "HSE06 supercell at one k-point, with the atoms held where r²SCAN left them after a search in PBEsol, and corrected for its size", "program": "VASP 6.6.1, with our DFT code for the band gap and the permittivities, and pydefect 0.10.1 for the correction", "known_error": "Seven anion vacancies' levels were 0.5 eV from measured ones on average."}, "notes": ["Only the nearest neighbours are listed, so longer bonds may be left out.", "In such a compound of W, HSE06's gap may be too wide as well as too narrow, and the levels' depths err with it.", "The remaining notes are on the crystal's structure and ground state.", "r²SCAN puts Cu's and Ag's filled d levels too high, so such a compound's gap is typically 0.8 to 1.5 eV too narrow, and can close.", "With spin–orbit coupling a gap in r²SCAN is usually too narrow, so it needn't be nearer the real one than the gap without."], "caution": "Some of these results are doubtful; see the notes after them.", "structure": {"cell": {"a": 29.822, "b": 6.733, "c": 9.532, "beta": 91.77}, "sites": [["Ag", "8f", 0.0289, 0.1014, 0.4054], ["Ag", "8f", 0.1062, 0.15, 0.7025], ["Ag", "8f", 0.1846, 0.1819, 0.9814], ["W", "4e", 0, 0.5645, 0.25], ["W", "8f", 0.1648, 0.3074, 0.344], ["Te", "8f", 0.08, 0.3584, 0.037], ["Te", "8f", 0.2293, 0.3687, 0.6455], ["O", "8f", 0.0296, 0.3053, 0.1482], ["O", "8f", 0.0329, 0.2726, 0.6518], ["O", "8f", 0.0463, 0.4968, 0.8893], ["O", "8f", 0.0828, 0.1156, 0.9465], ["O", "8f", 0.1248, 0.1861, 0.2304], ["O", "8f", 0.1473, 0.4392, 0.8369], ["O", "8f", 0.1499, 0.2374, 0.5163], ["O", "8f", 0.2075, 0.367, 0.1743], ["O", "8f", 0.2091, 0.0567, 0.336], ["O", "8f", 0.2278, 0.4119, 0.4474]], "relaxed_in": "r²SCAN", "starting_structure": "a measured one from the Crystallography Open Database"}, "values": {"host_band_gap_eV": 3.89, "stable_charges": [2, 0], "further_charges_may_be_stable": true, "transition_levels": [{"charges": "+2/0", "above_valence_band_eV": 1.67, "below_conduction_band_eV": 2.21}]}, "ground_state": {"method": "r²SCAN", "program": "our DFT code", "energy_above_hull_meV_per_atom": 10, "magnetic_order": "none"}, "notes_on_the_results": {"notes": ["Charges from +2 to −4 were calculated, in a supercell of 132 atoms whose images lie 11.7 Å apart. There, at one mean-value k-point, away from Γ, VASP relaxed 21 defect structures with PBEsol, and then, with r²SCAN, the best at each charge that the defect held. A relaxation stops, often at its first step in the second functional, once it is predicted to gain under 4 meV more in the first or 8 meV in the second, and that gain is counted. One that runs out of steps may have up to 50 meV left. The size correction (after Kumagai and Oba) uses a static permittivity of 17 to 28 by axis. Of three sites it is on the one that is lowest at a charge of +2, by 0.60 and 0.62 eV in PBEsol. Its other charges were started only there, and on another site its levels may differ. Of the ten sites that O has, only three were calculated.", "VASP then ran HSE06 on eight of the defect's structures and on the perfect cell, with the atoms held. Those are the states that were stable in r²SCAN or might become so, and the hybrid hasn't tested any other charge. The valence-band top is the perfect cell's highest level, moved by r²SCAN's step from its k-point to the true top, and the gap of 3.9 eV is HSE06's by our DFT code. These values leave out spin–orbit coupling, which narrows the ground state's gap by 0.11 eV.", "The study in r²SCAN has these doubts. A charge more negative than −2 would be unusual for this defect, and isn't counted. Whether a charge more negative than 0 is stable isn't known, since that turns on an energy that this method can't give. The hybrid ran only on its structures, so a level beside a charge of −4 isn't settled here either.", "As the Fermi level rises through the gap, the defect's charge seems to go from +2 to 0, then −4. (+2/0) lies 1.67 eV above the valence-band top and 2.21 eV below the conduction-band bottom. It takes more than one electron at once (negative U), and there the charge +1 lies 1.00 eV higher. (0/−4) isn't settled, and came out 2.55 eV above the valence-band top and 1.34 eV below the conduction-band bottom. It takes more than one electron at once (negative U), and there the charge −1 lies 0.67 eV higher, −2 lies 0.07 eV higher and −3 lies 0.36 eV higher.", "Counting from the valence-band top, the study from r²SCAN's energies, in the same gap, has (+2/0) at 1.59 eV; (0/−4) at 2.50 eV. Not all of that study's levels are settled.", "At a charge of +2, one Ag atom nearby moves 1.7 Å, and then has 4 O at 2.21 to 2.66 Å. At a charge of 0, one Ag atom nearby moves 1.3 Å, and then has 2 O at 2.11 Å, while one other Ag atom moves 0.9 Å towards the site. At a charge of −4, one Ag atom nearby moves 2.8 Å towards the site, and then has 6 O at 2.44 to 2.93 Å and 1 Te at 2.82 Å.", "At a charge of +2, HSE06 leaves a force of 0.8 eV/Å, net of any in the perfect cell, on an atom, so that state might gain up to some tenths of an eV by relaxing.", "At a charge of −4 the defect has more electrons than its kind usually holds. The extra electrons may be trapped on the host's atoms beside it, and no run shows whether they would be lower if trapped far away.", "The remaining notes are on the crystal's structure and ground state.", "The ground state's band edges weren't searched for again with spin–orbit coupling, so its gap with that may be too wide."]}, "run_times": {"this_property": ["Our DFT code, r²SCAN single point (66 atoms, 15 k-points): 19 s on 16 vCPUs (AMD EPYC).", "Our DFT code, HSE06 single point with band energies (66 atoms, 6 k-points, bands at 5 k-points): 8.6 min on 32 vCPUs (AMD EPYC).", "Our DFT code, r²SCAN single point with band energies (66 atoms, 25 k-points, bands at 4 k-points): 22 s on 16 vCPUs (AMD EPYC).", "Our DFT code, r²SCAN DFPT Γ-point phonons, permittivity and Born charges with their ground state (66 atoms, 25 k-points, further k-points of its own for the field's response): 34 min on 16 vCPUs (AMD EPYC).", "pydefect, finite-size charge corrections, 39 runs: 2 to 9 s each on 4 vCPUs, summing to 1.9 min.", "Its runs, timed or not, include those on the perfect crystal, and the semilocal search for the defect's structures."]}}